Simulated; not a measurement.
{"formula": "ScTi2GaN", "space_group": "P4/mmm", "property": "plasma frequency and Fermi velocity", "method": {"name": "r²SCAN", "program": "The DFT code and BoltzTraP2 26.3.1", "known_error": "In our tests on 28 metals, its plasma frequencies missed the measured ones by 13% in the median and were mostly too high, most of all in the magnets Fe and FeSn, at 1.7 and 2.6 times the measured."}, "notes": ["BoltzTraP2 interpolated the bands from 240 irreducible k-points. The sums over the Fermi surface are at 300 K, without spin–orbit coupling, averaged over magnetic domains. The plasma frequency is Drude's, unscreened. All electrons are taken to have one mean free path λ, which isn't calculated. Correlations that make electrons heavier are left out.", "These are the figures of the magnetic order that is given, and can change much with that order."], "caution": "The crystal's structure or ground state is in some doubt; see the notes after the results.", "structure": {"cell": {"a": 4.105, "c": 4.357}, "sites": [["Sc", "1a", 0, 0, 0], ["Ti", "2e", 0, 0.5, 0.5], ["Ga", "1c", 0.5, 0.5, 0], ["N", "1b", 0, 0, 0.5]], "relaxed_in": "r²SCAN", "starting_structure": "a calculated one from the Alexandria database"}, "values": {"plasma_frequency_eV": 2.97, "rms_fermi_velocity_1e5_m_per_s": 2.8, "resistivity_times_mean_free_path_1e-16_ohm_m2": 16.7, "lowest_plasma_frequency_eV": 2.92, "highest_plasma_frequency_eV": 3.07, "resistivity_times_mean_free_path_along_best_axis_1e-16_ohm_m2": 16.7, "resistivity_times_mean_free_path_along_worst_axis_1e-16_ohm_m2": 16.8, "spin_polarisation_of_current_percent": -17}, "ground_state": {"method": "r²SCAN", "program": "dft", "energy_above_hull_meV_per_atom": 103, "magnetic_order": "ferrimagnetic", "kind_of_order_is_decided_in_this_method": false}, "notes_on_the_results": {"notes": ["The plasma frequency is 2.92 eV in the ab plane and 3.07 along c, with a root mean square of 2.97.", "The resistivity times λ is 16.7 × 10⁻¹⁶ Ω m² in the ab plane and 16.8 along c, with a harmonic mean of 16.7.", "The mean plasma frequency is 1.92 eV for the majority spin and 2.27 eV for the minority spin, which add in squares. In these sums the two spins have 0.38 and 0.25 states per eV and atom, with root-mean-square velocities of 2.32 and 3.43 × 10⁵ m/s. With one relaxation time, the current's spin polarisation is 17%, in favour of the minority spin.", "The remaining notes are on the crystal's structure and ground state.", "The magnetic order is undecided, since the lowest states are too close to rank with confidence. DFT often gives a metal weak moments that the real one lacks, so this one's may not be real.", "In its magnetic order, a distortion strains the crystal by up to 0.5%, which is averaged out in the structure that is given."]}, "run_times": {"this_property": ["r²SCAN single point with band energies, 3 runs (10 atoms, 576 k-points, spin-polarised): from 11 s (bands at 97 k-points) to 30 s (bands at 320 k-points) on 16 vCPUs (AMD EPYC), summing to 65 s.", "BoltzTraP2, band interpolation and Boltzmann transport, 2 runs (10 atoms, 13 bands): 6 s (97 irreducible k-points) and 7 s (240 irreducible k-points) on 4 vCPUs (AMD EPYC).", "Together these used 18 vCPU-minutes."]}}